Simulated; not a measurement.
{"formula": "CaGe2O5", "space_group": "Pbam", "property": "spin–orbit splittings at the band edges", "method": {"name": "r²SCAN with spin–orbit coupling", "program": "dft", "known_error": "In our tests on 11 semiconductors with no atom heavier than tellurium, r²SCAN's split-off energies were typically 5% under the measured ones (in Carrier and Wei, arXiv:cond-mat/0403409), while its gaps are usually too narrow, and its spin splittings have had only one test against measurement (Sakano et al., arXiv:1205.3005)."}, "notes": ["The bands, and so the gap, were made self-consistent with spin–orbit coupling, with no atom moved.", "The crystal has an inversion, which with time reversal keeps every level twofold, so no band's spins are split.", "Coordinates of k are in the reciprocal axes of the conventional cell.", "The remaining notes are on the crystal's structure and ground state.", "The measured crystal that matches it was made under high pressure, and may be only metastable at normal pressure.", "The gap in r²SCAN is typically 20 to 30% too narrow, by our tests."], "structure": {"cell": {"a": 7.315, "b": 8.293, "c": 5.722}, "sites": [["Ca", "4g", 0.1352, 0.3337, 0], ["Ge", "4e", 0, 0, 0.2466], ["Ge", "4h", 0.1086, 0.6458, 0.5], ["O", "4f", 0, 0.5, 0.2918], ["O", "4g", 0.1573, 0.0552, 0], ["O", "4h", 0.1567, 0.072, 0.5], ["O", "8i", 0.1057, 0.7926, 0.2602]], "relaxed_in": "r²SCAN", "starting_structure": "a measured one from the Crystallography Open Database"}, "values": {"r²SCAN_gap_without_the_coupling_eV": 3.78, "r²SCAN_gap_with_the_coupling_eV": 3.78, "valence_top_at": "near k = (0, 0.26, 0.5)", "conduction_bottom_at": "Γ", "valence_spin_splitting_meV": 0, "valence_spin_splitting_coefficient_α_eV_Å": 0, "conduction_spin_splitting_meV": 0, "conduction_spin_splitting_coefficient_α_eV_Å": 0}, "ground_state": {"method": "r²SCAN", "program": "dft", "energy_above_hull_meV_per_atom": 0, "magnetic_order": "none"}, "notes_on_the_results": {"notes": ["Without the coupling, neither edge is a threefold level that lies clear of the other bands, so no split-off energy is given."]}, "run_times": {"this_property": ["r²SCAN+SOC single point with band energies (32 atoms, 24 k-points, with a search for the band edges): 14 min on 16 vCPUs (AMD EPYC)."]}}